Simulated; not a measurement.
{"formula": "Ba3SrY8Cu4O20", "space_group": "Pm", "property": "orbital make-up of the electronic states", "method": {"name": "r²SCAN+U (U = 3 eV on Cu), with Löwdin's projections of the states", "program": "our DFT code", "known_error": "In our tests on eleven compounds of Cr to Ni, VASP's U, which acts on other orbitals than our DFT code's, gave the d states 1 to 9 points more of the valence edge, in one made the lowest empty state another band's, and moved the d states' centre up by up to 0.4 eV and the anion's p down by up to 0.6 in the five where those were compared, while another choice of orbitals often changes a share by 10 to 60% of itself."}, "notes": ["Our DFT code projects the states on free atoms' orbitals, made orthogonal by Löwdin's method, and our own script averages over energy, so counts and shares are approximate.", "A shell's centre is the mean energy of the middle 80% of its filled states, over all its element's atoms, and its marks are the means around their 10% and 90% points. Its count includes its share of the bonds, so a formally empty shell has one too.", "What a shell has below the lowest energy that is counted, as in the 2s bands of N, O and F, is left out, so its count can be short.", "Energies are from the valence-band top, and states are counted down to −12 eV, or −17 for Ba 5p. A shell may have gaps between its marks, so its centre is a mean and needn't be a level. Weight in a distant band can pull a mark far out, and the centre too.", "The U lowers the filled states of the shell that it acts on and raises the empty ones, so these figures depend on its size.", "The shares of the highest filled and the lowest empty state are means over any states that are degenerate with them. Those within 0.3 eV can differ, since a flatter band nearby can outweigh that state.", "The rest of the states lies in shells that aren't named, such as most elements' outer s, or in no orbital, as between the atoms. Most metals' empty p shells aren't projected on, so their neighbours' counts and shares take in part of that weight.", "The empty d shells of Ba and Sr are projected on for the shares, and not for the counts.", "The d shells of Ba, Sr and Y are wide enough to take in part of the neighbours' states, so their weight in the filled states can be too high.", "These states are calculated without spin–orbit coupling, which would split Ba 5p.", "The remaining notes are on the crystal's structure and ground state.", "In our tests on ten oxides and oxychlorides of divalent Cu, the gap in r²SCAN with a U missed measured ones by 0.4 eV on average, and was from 1.0 too narrow to 0.4 too wide.", "r²SCAN+U can choose the wrong magnetic order, or give one to a crystal that really has none."], "caution": "The crystal's structure or ground state is in some doubt; see the notes after the results.", "structure": {"cell": {"a": 7.141, "b": 5.65, "c": 12.126, "beta": 90.07}, "sites": [["Ba", "1a", 0, 0, 0], ["Ba", "1a", 0.3627, 0, 0.5012], ["Ba", "1b", 0.5006, 0.5, 0.3112], ["Sr", "1b", 0.852, 0.5, 0.8141], ["Y", "1a", 0.5365, 0, 0.832], ["Y", "1a", 0.5468, 0, 0.1172], ["Y", "1a", 0.8168, 0, 0.6195], ["Y", "1a", 0.8274, 0, 0.3322], ["Y", "1b", 0.0341, 0.5, 0.4807], ["Y", "1b", 0.046, 0.5, 0.1929], ["Y", "1b", 0.3143, 0.5, 0.6953], ["Y", "1b", 0.3258, 0.5, 0.9788], ["Cu", "1a", 0.1452, 0, 0.7471], ["Cu", "1a", 0.2163, 0, 0.2453], ["Cu", "1b", 0.6477, 0.5, 0.5681], ["Cu", "1b", 0.717, 0.5, 0.0652], ["O", "1a", 0.5118, 0, 0.3056], ["O", "1a", 0.8521, 0, 0.8075], ["O", "1b", 0.0078, 0.5, 1.0003], ["O", "1b", 0.3498, 0.5, 0.5071], ["O", "2c", 0.0738, 0.2472, 0.6355], ["O", "2c", 0.0958, 0.2435, 0.3382], ["O", "2c", 0.268, 0.2422, 0.8385], ["O", "2c", 0.2858, 0.2458, 0.1327], ["O", "2c", 0.5807, 0.2578, 0.6814], ["O", "2c", 0.5972, 0.2581, 0.9724], ["O", "2c", 0.7658, 0.2567, 0.4739], ["O", "2c", 0.7866, 0.2546, 0.178]], "relaxed_in": "r²SCAN+U (U = 3 eV on Cu)", "starting_structure": "a calculated one from the Materials Project"}, "values": {"filled_shells": {"Ba 5p": {"electrons_per_atom": 5.9, "centre_eV": -11.1, "lower_mark_eV": -11.4, "upper_mark_eV": -10.1}, "Y 4d": {"electrons_per_atom": 1.3, "centre_eV": -2.76, "lower_mark_eV": -4.6, "upper_mark_eV": -1.2}, "Cu 3d": {"electrons_per_atom": 9.2, "centre_eV": -3.62, "lower_mark_eV": -5.1, "upper_mark_eV": -1.2}, "O 2p": {"electrons_per_atom": 5.1, "centre_eV": -2.06, "lower_mark_eV": -4.1, "upper_mark_eV": -0.6}}, "shares_within_0.3_eV_of_the_valence_band_top_percent": {"O 2p": 76, "Cu 3d": 17, "Y 4d": 3, "the rest": 4}, "shares_within_0.3_eV_of_the_conduction_band_bottom_percent": {"Cu 3d": 60, "O 2p": 32, "Y 4d": 3, "the rest": 5}, "shares_of_the_highest_filled_state_percent": {"O 2p": 78, "Cu 3d": 16, "Y 4d": 3, "the rest": 3}, "shares_of_the_lowest_empty_state_percent": {"Cu 3d": 61, "O 2p": 30, "Y 4d": 3, "the rest": 6}}, "ground_state": {"method": "r²SCAN+U", "program": "our DFT code", "energy_above_hull_meV_per_atom": 9, "magnetic_order": "ferrimagnetic"}, "notes_on_the_results": {"notes": ["The highest energy at which Ba 5p holds most of the states is −10.73 eV, and the next band begins 4.95 eV above that.", "The remaining notes are on the crystal's structure and ground state.", "Its opposed Cu moments are equal, as in an antiferromagnet, and it counts as ferrimagnetic only because no symmetry relates their sites.", "The electrons with a U may settle in several states, and this is the lowest that a search found in this cell."]}, "run_times": {"this_property": ["Our DFT code, r²SCAN+U single point with density of states, 2 runs (36 atoms, 60 k-points, 400-point k-mesh for the density of states, spin-polarised): 8.5 to 11 min each on 16 vCPUs (AMD EPYC).", "Of these, the runs added for the analysis of the shells (methods run: r²SCAN+U) used 3.0 vCPU-hours.", "Of these, the runs added for the analysis of the band edges (methods run: r²SCAN+U) used 2.3 vCPU-hours.", "A calculation may also rest on runs that weren't added for it."]}}